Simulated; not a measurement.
{"material": "amorphous Si₅₅Ca₂₇Zr₁₈ oxide", "family": "silicate glasses and oxynitrides", "design": {"base": "Si", "second": "Zr", "second_percent": 18, "third": "Ca", "third_percent": 27, "fourth": null, "fourth_percent": 0, "nitrogen": 0}, "nominal_atomic_percent": {"Ca": 9.89, "O": 63.37, "Si": 20.15, "Zr": 6.59}, "method": "One cell of this glass, which learned potentials quenched from the melt and DFT then relaxed. One cell's values scatter about the glass's. Springs kept the hot anions from pairing. So fast a quench leaves more disorder than a real glass has, and the composition may really crystallise or unmix. VASP then calculated the cells in r²SCAN+rVV10 at one k-point, without spin. A cell counts as relaxed if no force is over 0.15 eV/Å. A learned potential proposes how the ions follow a strain or a field, and directions in which it slides are pinned. That can leave one cell's modulus a fifth too high. The moduli are Voigt's averages, an upper bound. Neighbours are counted within 1.32 times the cation's usual distance to its three nearest anions, and their means are over the cations. The mean bond length averages each kind of bond's median. The formation energy is from the elements' crystals and molecules, whose runs had their own cutoff and k-meshes, with no correction. The electrons' responses are plain r²SCAN's. The spectrum is of independent electrons on a finer mesh, with the empty bands raised by HSE06's shift. Tauc's line is fitted where α is 30,000 to 200,000 per cm, and no gap is given where it ends well below the cells' lowest transitions. The index is at 633 nm, from ε∞ in a finite field, with that spectrum's dispersion.", "check_against_measurements": {"summary": "Against measurements on dense films and bulk glasses of oxides and oxynitrides, this method's mean error, and its root-mean-square error in a change, were: density 1% low and 5% (45 cases); Young's modulus 18% low and 21% (29 cases); index 1% high and 3% (34 cases); dielectric constant κ 3% low and 37% (76 cases); Tauc gap 13% low and 23% (31 cases, and 1 with no value). Over amorphous materials of all sorts, they were 1% high and 2% for 50 bond lengths, and 1% high and 13% for 53 coordination numbers. No formation energy or thermal conductivity was compared.", "properties": {"density": {"bar": "met", "least_change_taken_as_resolved": "12%"}, "Young's modulus": {"bar": "missed, with an error in a change of 21% (23% among films), against a bar of 11% and 64% for predicting no change", "least_change_taken_as_resolved": "26%"}, "refractive index": {"bar": "missed, with an error in a change of 4.1% among films, against a bar of 3.5% and 19% for predicting no change", "least_change_taken_as_resolved": "7%"}, "dielectric constant κ": {"bar": "missed, with an error in a change of 37% (45% among films), against a bar of 15% and 90% for predicting no change", "least_change_taken_as_resolved": "57%"}, "Tauc gap": {"bar": "missed, with an error in a change of 23%, against a bar of 9% and 39% for predicting no change", "least_change_taken_as_resolved": "26%"}, "mean bond length": {"bar": "missed, with an error in a change of 2.7% among films, against a bar of 2% and 22% for predicting no change", "least_change_taken_as_resolved": "4%"}, "mean coordination number": {"bar": "missed, with an error in a change of 13% (15% among films), against a bar of 10% and 69% for predicting no change", "least_change_taken_as_resolved": "17%"}}}, "atoms_in_the_cell": {"Ca": 10, "O": 64, "Si": 20, "Zr": 7}, "density_g_per_cm3": 3.337, "youngs_modulus_gpa": 98.121, "mean_coordination": 5.135, "mean_bond_length_angstrom": 2.022, "formation_energy_ev_per_atom": -3.242, "bulk_modulus_gpa": 69.463, "shear_modulus_gpa": 38.796, "failures": [], "structure_from_the_learned_potential": {"cubic_cell_side_angstrom": 10.964, "positions_angstrom": {"Ca": [[1.039, 7.684, 4.732], [10.612, 4.784, 10.403], [4.129, 4.37, 1.005], [2.35, 0.215, 6.424], [4.414, 8.185, 10.963], [2.198, 0.52, 10.009], [7.186, 2.94, 8.756], [5.71, 6.48, 6.219], [8.36, 6.887, 9.038], [0.389, 8.31, 9.737]], "O": [[6.712, 0.518, 0.985], [7.746, 6.338, 5.158], [5.446, 3.921, 10.034], [9.25, 0.635, 0.938], [2.386, 1.078, 3.965], [5.231, 3.238, 7.062], [3.143, 9.661, 8.639], [9.814, 4.539, 6.082], [0.943, 0.891, 8.068], [2.179, 7.133, 8.572], [6.468, 4.314, 1.687], [8.013, 0.101, 3.252], [5.817, 1.715, 4.967], [6.752, 6.106, 10.703], [2.763, 2.81, 6.295], [1.879, 8.888, 6.493], [8.139, 9.213, 1.566], [6.773, 0.774, 8.63], [9.779, 2.497, 7.581], [8.58, 8.804, 4.577], [4.11, 6.449, 1.717], [8.325, 4.017, 10.354], [9.604, 1.881, 5.103], [9.471, 0.797, 9.321], [7.38, 10.879, 6.103], [5.203, 7.447, 3.909], [0.358, 10.372, 10.619], [7.779, 8.134, 7.024], [4.486, 1.14, 2.246], [3.638, 1.805, 8.636], [7.515, 7.081, 2.683], [0.265, 1.975, 10.94], [1.971, 5.071, 10.334], [10.004, 6.956, 10.926], [4.712, 0.057, 6.691], [8.714, 5.376, 1.507], [6.134, 9.264, 9.047], [0.18, 8.461, 2.232], [3.245, 4.584, 8.058], [4.314, 6.245, 9.73], [6.535, 5.576, 8.177], [5.593, 10.071, 4.41], [0.258, 10.471, 4.444], [1.181, 5.641, 6.176], [4.256, 7.724, 7.078], [3.555, 3.417, 3.466], [5.28, 9.484, 1.756], [4.354, 0.02, 10.8], [0.681, 3.87, 4.049], [2.657, 8.206, 3.048], [10.529, 6.149, 3.187], [10.361, 5.85, 8.34], [8.995, 4.004, 3.64], [5.975, 4.395, 4.737], [2.321, 2.356, 1.52], [2.217, 8.453, 0.375], [1.805, 10.436, 2.116], [9.717, 10.776, 6.984], [10.095, 7.171, 6.065], [0.003, 3.905, 1.667], [9.147, 8.974, 9.23], [0.154, 1.422, 2.619], [3.047, 6.039, 4.261], [7.623, 3.125, 6.356]], "Si": [[2.818, 5.725, 9.163], [5.735, 5.418, 9.544], [10.286, 0.582, 10.704], [8.053, 10.839, 1.651], [10.339, 0.994, 7.921], [3.814, 7.006, 3.183], [1.081, 0.281, 3.313], [8.549, 7.615, 5.701], [1.702, 8.821, 1.823], [3.266, 1.968, 2.88], [5.861, 0.175, 5.55], [10.643, 5.749, 6.773], [7.531, 4.819, 0.536], [9.242, 3.047, 6.133], [0.676, 2.445, 1.491], [5.175, 0.065, 1.23], [10.448, 4.537, 3.157], [3.684, 3.057, 7.625], [6.122, 3.117, 5.693], [2.925, 8.353, 7.607]], "Zr": [[9.155, 10.917, 4.943], [2.299, 4.322, 4.987], [7.406, 5.188, 3.395], [9.447, 7.391, 1.763], [7.909, 9.964, 8.187], [6.608, 8.821, 3.228], [5.009, 10.869, 8.756]]}}, "structure_relaxed_by_dft": {"cubic_cell_side_angstrom": 10.931, "positions_angstrom": {"Ca": [[1.046, 7.672, 4.72], [10.602, 4.765, 10.367], [4.117, 4.339, 0.986], [2.319, 0.219, 6.385], [4.402, 8.172, 10.893], [2.181, 0.548, 9.995], [7.209, 2.937, 8.694], [5.67, 6.441, 6.184], [8.342, 6.873, 9.026], [0.384, 8.3, 9.701]], "O": [[6.678, 0.526, 0.972], [7.72, 6.311, 5.144], [5.438, 3.888, 9.977], [9.214, 0.675, 0.945], [2.38, 1.075, 3.967], [5.228, 3.207, 7.038], [3.133, 9.625, 8.636], [9.791, 4.543, 6.062], [0.937, 0.912, 8.051], [2.168, 7.106, 8.554], [6.437, 4.278, 1.67], [7.964, 0.117, 3.255], [5.769, 1.701, 4.919], [6.736, 6.074, 10.668], [2.754, 2.754, 6.284], [1.866, 8.865, 6.482], [8.123, 9.208, 1.558], [6.745, 0.782, 8.596], [9.723, 2.499, 7.539], [8.559, 8.774, 4.545], [4.098, 6.415, 1.7], [8.325, 3.997, 10.319], [9.623, 1.863, 5.07], [9.429, 0.819, 9.294], [7.349, 10.853, 6.082], [5.213, 7.396, 3.888], [0.346, 10.352, 10.6], [7.757, 8.124, 7.003], [4.481, 1.14, 2.259], [3.637, 1.806, 8.645], [7.503, 7.059, 2.672], [0.269, 1.991, 10.904], [1.989, 4.999, 10.291], [9.972, 6.936, 10.898], [4.681, 0.067, 6.676], [8.682, 5.35, 1.521], [6.104, 9.235, 9.057], [0.185, 8.444, 2.244], [3.246, 4.577, 7.987], [4.307, 6.213, 9.691], [6.536, 5.554, 8.135], [5.555, 10.012, 4.404], [0.269, 10.417, 4.43], [1.197, 5.64, 6.18], [4.246, 7.694, 7.066], [3.559, 3.422, 3.48], [5.254, 9.449, 1.746], [4.313, 0.029, 10.776], [0.688, 3.848, 4.066], [2.669, 8.184, 3.034], [10.492, 6.132, 3.209], [10.336, 5.844, 8.33], [8.955, 3.978, 3.656], [5.915, 4.394, 4.717], [2.322, 2.362, 1.533], [2.206, 8.401, 0.361], [1.821, 10.41, 2.098], [9.687, 10.741, 6.964], [10.069, 7.163, 6.053], [0.001, 3.908, 1.679], [9.117, 8.963, 9.217], [0.155, 1.416, 2.611], [3.042, 6.029, 4.265], [7.6, 3.107, 6.28]], "Si": [[2.813, 5.694, 9.122], [5.727, 5.39, 9.499], [10.246, 0.603, 10.675], [8.021, 10.835, 1.651], [10.297, 1.005, 7.892], [3.812, 6.974, 3.17], [1.084, 0.272, 3.299], [8.523, 7.592, 5.681], [1.706, 8.791, 1.812], [3.268, 1.974, 2.896], [5.826, 0.167, 5.526], [10.622, 5.745, 6.761], [7.515, 4.786, 0.535], [9.221, 3.049, 6.069], [0.678, 2.452, 1.494], [5.143, 0.065, 1.231], [10.417, 4.518, 3.178], [3.682, 3.032, 7.604], [6.088, 3.101, 5.649], [2.913, 8.328, 7.594]], "Zr": [[9.136, 10.871, 4.927], [2.309, 4.313, 5.006], [7.365, 5.17, 3.381], [9.429, 7.371, 1.773], [7.864, 9.938, 8.169], [6.591, 8.793, 3.209], [4.977, 10.855, 8.742]]}}, "run_times": ["melt and quench on the learned potential PET-MAD-S 1.6 (with VASP's single points, to correct its pressure), 6 runs (98 to 101 atoms): 4,847 to 8,104 s each on 4 vCPUs (AMD EPYC, Intel Xeon).", "r²SCAN+rVV10 relaxation in VASP, 6 runs (98 to 101 atoms): 480 to 1,494 s each on 16 vCPUs (AMD EPYC, Intel Xeon).", "r²SCAN response to a field in VASP, 4 runs (98 to 101 atoms): 1,104 to 2,788 s each on 16 vCPUs (AMD EPYC, Intel Xeon).", "r²SCAN+rVV10 force constants in VASP, 4 runs (98 to 101 atoms): 442 to 859 s each on 16 vCPUs (AMD EPYC, Intel Xeon).", "r²SCAN+rVV10 elastic constants in VASP, 6 runs (98 to 101 atoms): 809 to 1,252 s each on 16 vCPUs (AMD EPYC).", "HSE06 levels in VASP, 4 runs (98 to 101 atoms): 145 to 396 s each on 16 vCPUs (AMD EPYC).", "r²SCAN optical spectrum in VASP, 4 runs (98 to 101 atoms): 605 to 781 s each on 16 vCPUs (AMD EPYC, Intel Xeon)."]}